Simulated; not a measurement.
{"molecule": "Mo(PF3)3", "what": "The cross section and rate for the ionisation of tris(trifluorophosphine)molybdenum by electrons, with its polarisability, in the gas", "formula": "F9MoP3", "ligands": {"PF3": "trifluorophosphine"}, "about": "Each species is calculated as one molecule in vacuum, in its lowest form found. Molecules are chosen to fill series, and some have never been made.", "series": ["The ions of M(PF3)3, in the gas", "The ions of Mo(CO)₃₋ₙ(PF3)ₙ, in the gas", "The ions of Mo(PF3)ₙ, in the gas"], "method": {"structure": "The lowest form found of the neutral, a singlet, from starts that the learned potential OrbMol-v2 proposed. It was relaxed in ωB97X-D3(BJ), in PySCF.", "cross_section": "The binary-encounter-Bethe (BEB) model of Kim and Rudd (Phys. Rev. A 50, 3954), a formula with no fitted constant, on the binding and kinetic energies of Hartree–Fock orbitals from PySCF 2.15.1. Those are in def2-TZVP. The level with the largest share (99%) of the orbital that ωB97X-D3(BJ)'s ion lacks is moved to ωB97M-V's vertical ionisation energy, as is any that lies above that, and the others keep Hartree–Fock's energies, which are often too deep. The rates depend strongly on those levels, so they're rougher than the peak. It's the total over all the ions that a collision gives, but leaves out excitation followed by autoionisation. Orbitals of like energies are listed together. Atoms beyond Ne have that basis uncontracted, and SBKJC core potentials, after Huo and Kim (Chem. Phys. Lett. 319, 576). Ionisation from those cores is left out.", "on_G₀W₀'s_levels": "The same sum, on ωB97X-D3(BJ)'s orbitals in that basis, with their binding energies from PySCF's G₀W₀ (density-fitted, by analytic continuation), and with no level moved. Each estimates a band of the photoelectron spectrum, without spin–orbit coupling, though beyond about 20 eV a real band often breaks up into satellites. Levels that DFT puts deeper than 40 eV only keep DFT's energies, and are marked so. A level's make-up is Löwdin's, in the free atoms' orbitals.", "dipole_and_polarisability": "ωB97M-V without its VV10 term, in PySCF, with all electrons in x2c-TZVPPall and diffuse functions. The polarisability is the electronic part alone, from the dipole in small static fields."}, "checks_against_measurements": ["On 1 measured peak cross section of a transition metal's compound, BEB on Hartree–Fock's levels is off by 0.30 Å² (2.0%), but that is too few to judge. BEB on G₀W₀'s levels is off by 9.7%.", "The rates, and the cross sections away from the peak, aren't checked.", "On 23 measured first photoelectron bands of transition metals' compounds (mostly closed shells), G₀W₀ is off by a mean of 0.25 eV (2.6%) and at most 0.7 eV, which passes the limit of 5% that was set beforehand. Their deeper levels aren't checked.", "On 16 measured polarisabilities (of hydrides, halides, three metallocenes and OsO4), ωB97M-V is off by a mean of 0.31 Å³ (3.6%), which passes the limit of 6% that was set beforehand, as do its trends. It had no case like this one, so this counts as unchecked."], "vertical_ionisation_energy_eV": {"ωB97M-V": 8.72, "PBE0-D3(BJ)": 8.8, "r²SCAN-D4": 8.72, "B2GP-PLYP-D3(BJ)": 9.07}, "Hartree–Fock_orbitals_[binding_eV,kinetic_eV,electrons]": [[9.6, 43.0, 4, "moved to the ionisation energy"], [9.8, 43.8, 2], [14.0, 47.1, 4], [15.3, 50.3, 2], [18.0, 90.5, 12], [18.4, 87.2, 6], [19.6, 81.4, 12], [20.6, 71.1, 4], [21.3, 67.0, 2], [21.4, 73.5, 12], [24.9, 62.3, 6], [44.3, 104.7, 12], [45.8, 92.8, 6], [50.3, 48.8, 6], [81.3, 32.4, 2], [716.5, 1013.4, 18]], "BEB_cross_section_Å²": {"10 eV": 0.408, "12 eV": 1.25, "15 eV": 2.46, "20 eV": 4.73, "30 eV": 10.6, "50 eV": 16.8, "70 eV": 19.4, "100 eV": 20.3, "200 eV": 18.1, "500 eV": 11.8, "1000 eV": 7.43}, "its_peak": {"eV": 103, "Å²": 20.3}, "BEB_rate_coefficient_for_Maxwellian_electrons_m³_per_s": {"kT = 2 eV": {"value": 5.8e-16, "with_the_methods'_highest_and_lowest_ionisation_energies": [4.8e-16, 5.8e-16]}, "kT = 3 eV": {"value": 3.7e-15, "with_the_methods'_highest_and_lowest_ionisation_energies": [3.3e-15, 3.7e-15]}, "kT = 5 eV": {"value": 2.1e-14, "with_the_methods'_highest_and_lowest_ionisation_energies": [1.9e-14, 2.1e-14]}, "kT = 10 eV": {"value": 1.1e-13, "with_the_methods'_highest_and_lowest_ionisation_energies": [1.1e-13, 1.1e-13]}}, "on_G₀W₀'s_levels": {"G₀W₀_levels_[binding_eV,kinetic_eV,electrons,make-up]": [[8.7, 45.9, 4, "76% Mo 4d"], [8.9, 46.7, 2, "73% Mo 4d"], [12.7, 55.1, 4, "35% F 2p, 28% Mo 4d"], [13.5, 59.0, 2, "51% F 2p, 21% P 3p"], [15.3, 93.3, 6, "100% F 2p"], [15.7, 89.7, 10, "97% F 2p"], [16.1, 85.7, 2, "95% F 2p"], [16.9, 81.5, 12, "98% F 2p"], [17.9, 66.9, 4, "78% F 2p"], [18.6, 63.1, 2, "75% F 2p"], [18.9, 74.7, 10, "82% F 2p"], [19.0, 68.3, 2, "75% F 2p"], [22.1, 62.3, 6, "57% F 2p, 24% P 3s"], [37.7, 105.5, 12, "88% F 2s"], [39.2, 90.2, 6, "75% F 2s"], [44.9, 49.1, 6, "97% Mo 4p", "DFT's"], [71.8, 32.8, 2, "95% Mo 4s", "DFT's"], [674.6, 1012.8, 18, "100% F 1s", "DFT's"]], "BEB_cross_section_Å²": {"10 eV": 0.536, "12 eV": 1.41, "15 eV": 2.85, "20 eV": 6.46, "30 eV": 13.6, "50 eV": 20.7, "70 eV": 23.4, "100 eV": 24.3, "200 eV": 21.3, "500 eV": 13.6, "1000 eV": 8.58}, "its_peak": {"eV": 98, "Å²": 24.3}, "BEB_rate_coefficient_for_Maxwellian_electrons_m³_per_s": {"kT = 2 eV": 6.9e-16, "kT = 3 eV": 4.5e-15, "kT = 5 eV": 2.7e-14, "kT = 10 eV": 1.4e-13}, "agreement": "Its first level, at 8.69 eV, is within 1% of ωB97M-V's vertical ionisation energy without its spin–orbit shift. Its peak is 19% above that on Hartree–Fock's levels, and its rate at kT = 3 eV is 23% above theirs."}, "in_ωB97M-V": {"dipole_moment_D": 5.77, "mean_polarisability_Å³": 16.3}, "atoms_in_ωB97X-D3(BJ)_Å": "Mo 0.000 0.000 0.000; F 1.690 2.341 -1.517; P 0.313 1.568 -1.497; F 0.304 1.174 -3.026; F -0.605 2.827 -1.629; F -0.982 1.217 2.863; P -0.315 1.584 1.480; F -1.168 2.866 1.201; F 0.944 2.327 2.077; F -2.925 1.449 -0.602; P -2.142 0.104 -0.447; F -2.684 -0.576 -1.765; F -3.158 -0.587 0.545", "run_times": ["ωB97X-D3(BJ) relaxations of a neutral species, with its vibrations, and its single points in four functionals and with spin–orbit coupling, and its ions at that structure, its Hartree–Fock orbitals and its dipole in small fields, in PySCF (13 atoms): 4,763 s on 16 vCPUs (Intel Xeon).", "ωB97X-D3(BJ) single points of a neutral and its cation, with the neutral's Hartree–Fock orbitals and G0W0 levels, in PySCF (13 atoms): 574 s on 16 vCPUs (AMD EPYC)."]}